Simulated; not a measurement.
{"formula": "SiC", "space_group": "F-43m", "property": "point defect", "of": {"defect": "B on Si's site"}, "method": {"name": "HSE06 supercell at one k-point, with the atoms relaxed from where r²SCAN left them after a search in PBEsol, and corrected for its size, with r²SCAN's changes of energy in a larger supercell of 144 atoms", "program": "VASP 6.6.1, with our DFT code for the band gap and the permittivities, and pydefect 0.10.1 for the correction", "known_error": "Only two deep acceptors' levels were checked, which were 0.06 and 0.13 eV deeper than measured; those tests had no larger supercell and no relaxation in the hybrid."}, "notes": ["Charges from +1 to −1 were calculated, in a supercell of 72 atoms whose images lie 9.7 Å apart. There, at one mean-value k-point, away from Γ, VASP relaxed six defect structures with PBEsol, and then, with r²SCAN, the best at each charge that the defect held. A relaxation stops, often at its first step in the second functional, once it is predicted to gain under 4 meV more in the first or 8 meV in the second, and that gain is counted. One that runs out of steps may have up to 50 meV left. The size correction (after Kumagai and Oba) uses a static permittivity of 9.8.", "Only the nearest neighbours are listed, so longer bonds may be left out.", "The remaining notes are on the crystal's structure and ground state.", "The gap in r²SCAN is typically 20 to 30% too narrow, by our tests."], "caution": "Some of these results are doubtful; see the notes after them.", "structure": {"cell": {"a": 4.356}, "sites": [["Si", "4a", 0, 0, 0], ["C", "4c", 0.25, 0.25, 0.25]], "relaxed_in": "r²SCAN", "starting_structure": "a measured one from the Crystallography Open Database"}, "values": {"host_band_gap_eV": 2.23, "stable_charges": [0, -1], "transition_levels": [{"charges": "0/-1", "above_valence_band_eV": null, "below_conduction_band_eV": null}]}, "ground_state": {"method": "r²SCAN", "program": "our DFT code", "energy_above_hull_meV_per_atom": 0, "magnetic_order": "none"}, "notes_on_the_results": {"notes": ["VASP then relaxed the perfect cell and two of the defect's structures in HSE06, on the same lattice. The perfect cell's atoms hardly moved. The valence-band top is the perfect cell's highest level, moved by r²SCAN's step from its k-point to the true top, and the gap of 2.2 eV is HSE06's by our DFT code.", "A carrier is widely spread in the hybrid. In so small a cell its exchange with itself and the size correction then make its level too deep, so that isn't settled. In our tests such acceptors came out 0.15 to 0.35 eV deeper than measured.", "With r²SCAN, VASP also relaxed the states that are stable or nearly so in a larger supercell, of 144 atoms whose images lie 12.7 Å apart, and corrected them likewise. That changed their energies by −0.01 eV at −1. HSE06 wasn't run in that cell, and its energies at those charges are given the same changes.", "As the Fermi level rises through the gap, the defect's charge goes from 0 to −1. (0/−1) isn't settled, and came out 0.44 eV above the valence-band top and 1.79 eV below the conduction-band bottom. No positive state was found to be stable in the gap.", "Counting from the valence-band top, the study from r²SCAN's energies, in the same gap, has (0/−1) shallow, about 0.18 eV from the valence-band top by a hydrogen-like model.", "At a charge of −1, it has 4 C at 1.76 Å, where Si had 4 C at 1.89 Å. At a charge of 0, with one unpaired electron, it has 4 C at 1.74 to 1.78 Å, where Si had 4 C at 1.89 Å.", "The defect's own relaxation in HSE06 gained 0.01 eV at 0 and 0.00 eV at −1. At a charge of 0 a carrier has a wide orbital, which in so small a cell gains up to 0.18 eV too much by exchange with itself, so it may be bound that much less.", "The following capture's numbers are only for information, and aren't settled, since its level isn't. At a charge of 0 the defect can capture an electron from the conduction-band bottom, which frees 1.79 eV. The atoms then move, by 0.3 amu^½ Å in mass-weighted distance, and give 0.13 eV to phonons, so the emission peaks at 1.66 eV. Of that relaxation, 0.09 eV is the correction for the cell's size, mostly for the ions' polarisation beyond it. The motion and its forces are only those within the cell. They relax too little within the cell for the phonons' energy to be told from noise, but by a classical estimate the band is 0.19 eV wide at half its height at 300 K. As it came, that energy is 97 meV, for a Huang–Rhys factor of 1.4, which is only for information. The two states' parabolas cross 5.2 eV up, which is the classical barrier to capture without light. Any error in HSE06's gap passes into these energies.", "The remaining notes are on the crystal's structure and ground state.", "One structure of this formula that might lie lower, SiC (space group R3m, with 98 atoms in its primitive cell), went uncalculated, so the energy above the hull may be too low."]}, "run_times": {"this_property": ["Our DFT code, r²SCAN single point (2 atoms, 432 k-points): 3 s on 4 vCPUs (AMD EPYC).", "Our DFT code, HSE06 single point with band energies (2 atoms, 432 k-points, bands at 1 k-point): 4 s on 16 vCPUs (AMD EPYC).", "Our DFT code, r²SCAN single point with band energies (2 atoms, 10×10×10 k-mesh, bands at 4 k-points): 3 s on 4 vCPUs (AMD EPYC).", "Our DFT code, r²SCAN DFPT Γ-point phonons, permittivity and Born charges with their ground state (2 atoms, 432 k-points, 432-point k-mesh for the density and further k-points of its own for the field's response): 5 s on 4 vCPUs (AMD EPYC).", "pydefect, finite-size charge corrections, 9 runs: 2 to 4 s each on 4 vCPUs, summing to 21 s.", "Its runs, timed or not, include those on the perfect crystal, and the semilocal search for the defect's structures."]}}